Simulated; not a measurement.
{"formula": "Tl3SrNi2F9", "space_group": "P-3m1", "property": "refractive index and optical absorption", "method": {"name": "r²SCAN+U by independent particles, moved to HSE06's gap, without excitons, local fields, phonons or spin–orbit coupling", "program": "dft", "known_error": "We have no test on magnets, and in our tests on 54 other crystals with direct gaps over 1.2 eV, it missed the refractive index measured below the gap by 3% on average."}, "notes": ["In a magnet one shift for all transitions is crude, and those within an ion's own shell, which colour many such crystals, are missing. If p, d or f levels of Tl form a band edge, spin–orbit coupling mixes them, which can brighten a weak or forbidden transition, though not one that parity forbids.", "Spin–orbit coupling, which is left out, narrows the band gap by an estimated 0.19 eV, and may move the onsets by as much.", "The onsets share the error of HSE06's gap. In our tests on 44 magnetic insulators of 3d metals, HSE06 missed the measured gap, mostly an edge of absorption, by 0.7 eV on average, and was usually too wide.", "The remaining notes are on the crystal's structure and ground state.", "In our tests on five chlorides and bromides, the gap in r²SCAN with a U was up to 1.5 eV too narrow. We have tested no fluoride, whose gap may be several eV too narrow.", "With spin–orbit coupling a gap in r²SCAN+U is usually too narrow, so it needn't be nearer the real one than the gap without.", "r²SCAN+U can choose the wrong magnetic order, or give one to a crystal that really has none."], "structure": {"cell": {"a": 5.965, "c": 7.677}, "sites": [["Tl", "1a", 0, 0, 0], ["Tl", "2d", "1/3", "2/3", 0.2914], ["Sr", "1b", 0, 0, 0.5], ["Ni", "2d", "1/3", "2/3", 0.8465], ["F", "3e", 0.5, 0, 0], ["F", "6i", 0.1764, 0.8236, 0.6995]], "relaxed_in": "r²SCAN+U (U = 2.4 eV on Ni)", "starting_structure": "a calculated one from the Alexandria database"}, "values": {"refractive_index_at_long_wavelengths": 1.77, "electronic_permittivity": 3.12, "refractive_index_at_589_nm": 1.8, "birefringence_at_long_wavelengths": 0.0, "birefringence_at_589_nm": 0.0, "abbe_number": 35, "onset_of_direct_absorption_at_1_per_μm_eV": 5.2, "onset_above_band_gap_eV": 0.14, "onset_of_direct_absorption_at_10_per_μm_eV": 5.49, "direct_absorption_at_589_nm_per_μm": 0, "efficiency_of_an_ideal_solar_cell_0.5_μm_thick_by_direct_absorption_percent": 0.0}, "ground_state": {"method": "r²SCAN+U", "program": "dft", "energy_above_hull_meV_per_atom": 32, "magnetic_order": "antiferromagnetic"}, "notes_on_the_results": {"notes": ["Every transition is moved up by 0.79 eV, which makes the least direct gap 5.11 eV, as in HSE06. The band gap in HSE06 is 5.06 eV, and without phonons nothing is absorbed between the two.", "The transition across r²SCAN+U's least direct gap, at L, is weak: its Kane energy 2|p|²/m is 0.30 eV, as a mean over polarisations (0.32 across c and 0.26 along c). The first transition at that point whose mean Kane energy is 1 eV or more lies 0.25 eV higher.", "The polarisations' onsets lie close together: their spread, from where one reaches 1 per μm to where all do, is 0.06 eV.", "Up to 12 eV, the mean ε₂, smoothed by 0.1 eV, has peaks of 3.5 at 6.7 eV, 4.8 at 8.7 eV and 1.7 at 10.8 eV."]}, "run_times": {"this_property": ["HSE06 single point with band energies (15 atoms, 36 k-points, bands at 3 k-points, spin-polarised): 94 s on 16 vCPUs (Intel Xeon).", "r²SCAN+U single point with independent-particle optics (15 atoms, 240 k-points, 139 bands, k·p interpolation between the k-points, spin-polarised): 1.9 min on 16 vCPUs (Intel Xeon).", "r²SCAN+U single point with independent-particle optics (15 atoms, 240 k-points, 1 k-point for the optics, 43 empty bands, spin-polarised): 21 s on 16 vCPUs (AMD EPYC).", "Together these used 62 vCPU-minutes."]}}